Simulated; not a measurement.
{"formula": "Sc0.75Ti0.25Te", "space_group": "P6_3/mmc", "property": "random alloy", "of": {"alloy": "Sc1-xTixTe", "x": 0.25}, "method": {"name": "r²SCAN+rVV10 on a special quasirandom cell of 64 atoms, at 0 K and without the entropy of mixing", "program": "The DFT code, and icet 4.0 for the arrangement", "known_error": "We have no test on such alloys, and in our tests on eight alloys of two metals, the mixing energy missed the measured or fitted one by 17 meV per atom on average, and by 48 in Cu–Au."}, "notes": ["The cell's spins were started in the antiferromagnetic order that was found for TiTe. No other start was tried, so a lower state may exist, and a real alloy's spins may be disordered. The mixing energy is taken from each end member's own lowest state, which for ScTe has no moments.", "In our tests on metals, r²SCAN made strong magnets' moments 14% too large on average, and gave moments to many that have no magnetic order, which can also shift a mixing energy.", "Without a U, r²SCAN's gap in a compound with moments on an open d shell can be several times too narrow, or missing.", "The distances are means over each shared site's 6 nearest atoms.", "The formation energy is relative to hcp Sc (ferromagnetic in r²SCAN+rVV10, unlike the real metal; the moments lower that metal by about 40 meV per Sc atom), ω-Ti (lower in r²SCAN+rVV10 than its usual form) and trigonal Te."], "caution": "Some of these results are doubtful; see the notes after them.", "structure": {"cell": {"a": 4.101, "c": 6.837}, "sites": [[{"Sc": 0.75, "Ti": 0.25}, "2a", 0, 0, 0], ["Te", "2c", "1/3", "2/3", 0.25]], "relaxed_in": "r²SCAN+rVV10", "starting_structure": "one between the relaxed ScTe and TiTe, both begun in the structure of ScTe, which is a calculated one from the Materials Project"}, "values": {"mixing_energy_meV_per_atom": -4.7, "interaction_parameter_eV_per_shared_site": -0.051, "formation_energy_eV_per_atom": -1.222, "net_spin_moment_μB_per_atom": null, "mean_sizes_of_spin_moments_in_atomic_spheres_μB": {"Ti": 1.51}, "density_g_per_cm3": 5.78, "volume_Å3_per_atom": 24.9, "volume_above_vegards_law_percent": 1.0, "mean_nearest_neighbour_distances_Å": {"Sc–Te": 2.93, "Ti–Te": 2.9}}, "ground_state": {"method": "r²SCAN+rVV10", "program": "dft", "energy_above_hull_meV_per_atom": 58}, "notes_on_the_results": {"notes": ["By a learned potential, TiTe would distort in this structure and gain 73 meV per atom. Its energy and volume leave that out, while the alloy's cell was free to distort, so the mixing energy may be too low, and the departure from Vegard's law may be the distortion's.", "Among measured and predicted phases the hull is of Sc5Te6 (P-3m1), Ti5Te4 (I4/m) and Ti, and lies 63 meV per atom below the end members in this structure, from which the mixing energy is taken.", "The mixing energy takes the end members on the cell's own k-points, and would be −4.4 meV per atom with them on their usual meshes. In our tests on small cells of metals, the k-points left errors of up to 4 meV per atom in the mixing energy.", "The cell's net moment of 0.06 μB per atom doesn't count as a value, since it depends on how this one arrangement shares the atoms between the two directions of spin.", "The structure is the supercell's average, in ScTe's symmetry, and the atoms lie up to 0.10 Å from its sites. A learned potential took the relaxation's first steps, and DFT finished it."]}, "run_times": {"this_property": ["r²SCAN+rVV10 single point, 38 runs: from 4 s (4 atoms, 405 k-points, light settings) to 17 s (8 atoms, 300 k-points, spin-polarised, light settings) on 4 vCPUs (AMD EPYC), summing to 5.7 min.", "r²SCAN+rVV10 single point, 20 runs (spin-polarised): from 6 s (8 atoms, 250 k-points, light settings) to 48 s (16 atoms, 1,000 k-points) on 16 vCPUs (AMD EPYC), summing to 4.7 min.", "r²SCAN+rVV10 single point (64 atoms, 4×4×4 k-mesh, spin-polarised): 4.5 min on 32 vCPUs (AMD EPYC).", "r²SCAN+rVV10 relaxation, 3 runs (4 atoms): from 8 s (486 k-points, 4 steps) to 13 s (500 k-points, spin-polarised, 5 steps) on 4 vCPUs (AMD EPYC), summing to 32 s.", "r²SCAN+rVV10 relaxation, 14 runs: from 9 s (4 atoms, 3,240 k-points, 5 steps) to 8.5 min (64 atoms, 3×3×3 k-mesh, spin-polarised, 4 steps) on 16 vCPUs, summing to 12 min.", "r²SCAN+rVV10 single point with band energies (4 atoms, 600 k-points, bands at 188 k-points): 12 s on 4 vCPUs (AMD EPYC).", "r²SCAN+rVV10 single point with band energies (8 atoms, 2,000 k-points, bands at 224 k-points, spin-polarised): 36 s on 16 vCPUs (AMD EPYC).", "r²SCAN+rVV10 single point with density of states (4 atoms, 1,764 k-points): 8 s on 4 vCPUs (AMD EPYC).", "r²SCAN+rVV10+SOC single point with density of states (4 atoms, 1,764 k-points): 7 s on 16 vCPUs (AMD EPYC).", "The learned potential PET-MAD, first guess at the structure, which DFT may not use (4 atoms): 11 s on 4 vCPUs (Intel Xeon).", "The learned potential PET-OMat, relaxations of the shaken end members, with the choice of their supercell (64 atoms): 55 s on 4 vCPUs (Intel Xeon).", "icet and the learned potential PET-OMat, search for a special quasirandom structure, and its relaxation to start DFT from (64 atoms): 21 s on 4 vCPUs (Intel Xeon).", "Together these used 7.7 vCPU-hours.", "Of these, the runs added for a random alloy's supercell (methods run: r²SCAN+rVV10, a learned potential) used 7.6 vCPU-hours.", "A calculation may also rest on runs that weren't added for it.", "Its runs, timed or not, include those on its pure end members."]}}